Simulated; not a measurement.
{"material": "bilayer LaHBr₂", "family": "bilayers of layered halides, oxides and other crystals", "design": {"layer": "LaHBr2"}, "joint": "bilayer LaHBr₂", "method": "Two layers in vacuum, at 0 K, with their atoms and lattice relaxed in r²SCAN+rVV10 (PAW, 500 eV, and 700 eV for the lattice). They are also pressed up to 1.2 Å closer and relaxed again, and the lower minimum is kept. Stiffnesses are those between the layers' centres of mass, with each plane of atoms free to move as a whole, and that for shear is the mean of two directions. The parted layers keep the joint's lattice. Where a crystal has two unlike gaps that alternate, only one is calculated. Band gaps are found on a k-mesh, where any spin–orbit shift is r²SCAN's, and any shift to HSE06 is interpolated from a mesh that may be coarser. Energies and forces have no spin–orbit coupling or dipole correction. No other stacking, magnetic order or charge-density wave is sought.", "check_against_measurements": {"summary": "The gap was compared with those of 43 bulk crystals (Crystallography Open Database), 36 of them with halogens outermost. On the 40 that gave a value it was 0.02 Å too wide on average, and 0.11 Å off in a change between two of them, against 1.0 Å for predicting none. Only three had gaps under 2 Å, which came out about 0.16 Å too narrow, and without them the error is 0.09 Å against 0.46. All but one had at most 8 atoms in a layer's cell, as only half of the list does. The comparison leaves out hydroxides, which are unchecked, and five layers with pnictogens outermost that had been compared earlier, one of which was 1.1 Å wider than its bulk crystal. The stiffnesses were compared with 13 crystals' each, nearly all from a bulk crystal's elastic constants or vibrations, which needn't be a bilayer's. A change in the shear stiffness was off by a factor of 2.3, against 2.7 for predicting none, and one in the normal stiffness by a factor of 2.6, which is no better than predicting none. Without that same pnictogen the factors are 1.5 and 1.9. The work of separation is unchecked.", "properties": {"gap between the layers": {"bar": "met", "least_change_taken_as_resolved": "0.35 Å"}}, "failed": {"normal stiffness": "an error in a change of 0.96 in the logarithm, against a bar of 0.25 and 0.88 for predicting no change"}}, "start": "The layers began as they lie in a library's structure of the crystal, in space group 194, which a learned potential had relaxed. Their gap began at 3.52 Å. Once relaxed, they were pressed 1.2 Å closer and relaxed again, which led to the same energy, within 0.002 J/m².", "spins": "The calculation has no spin polarisation, since parallel spins didn't lower the energy of one layer, as it began, by over 5 meV a cell.", "k_mesh": [15, 15], "values": {"normal_stiffness_GPa_per_nm": 37.8, "breathing_mode_per_cm": 24.9, "breathing_mode_share_of_rigid_motion": 1.0, "shear_stiffness_GPa_per_nm": 10.3, "shear_modes_per_cm": [13.0, 13.0], "gap_between_outermost_nuclei_angstrom": 3.096, "nearest_atoms": "Br–Br", "nearest_distance_angstrom": 3.9, "work_of_separation_J_per_m2": 0.193, "rigid_pull_angstrom_and_J_per_m2": [[-0.3605, 0.0381], [-0.1805, 0.0079], [-0.0005, 0.0], [0.1795, 0.0054], [0.3595, 0.018], [0.5395, 0.0339], [0.7195, 0.0507], [0.8995, 0.0669], [1.0795, 0.0818]], "one_layer_as_it_lies_in_the_joint": {"method": "HSE06 plus r²SCAN's spin–orbit shift", "band_gap_eV": 5.15}, "bilayer": {"method": "HSE06 plus r²SCAN's spin–orbit shift", "band_gap_eV": 5.05}}, "structure_before_relaxing": {"lattice_angstrom": [[4.1152, 0.0, 0.0], [-2.0576, 3.5639, 0.0], [0.0, 0.0, 25.92]], "symbols": ["La", "H", "Br", "Br", "La", "Br", "Br", "H"], "positions_angstrom": [[0.0, 0.0, 9.252], [2.058, 1.188, 9.252], [0.0, 2.376, 11.202], [0.0, 2.376, 7.302], [0.0, 0.0, 16.668], [2.058, 1.188, 18.618], [2.058, 1.188, 14.718], [0.0, 2.376, 16.668]], "layer": [0, 0, 0, 0, 1, 1, 1, 1]}, "structure": {"lattice_angstrom": [[4.0948, 0.0, 0.0], [-2.0474, 3.5462, 0.0], [0.0, 0.0, 25.92]], "symbols": ["La", "H", "Br", "Br", "La", "Br", "Br", "H"], "positions_angstrom": [[0.0, 0.0, 9.461], [2.047, 1.182, 9.464], [0.0, 2.364, 11.412], [0.0, 2.364, 7.508], [0.0, 0.0, 16.459], [2.047, 1.182, 18.413], [2.047, 1.182, 14.508], [0.0, 2.364, 16.457]], "layer": [0, 0, 0, 0, 1, 1, 1, 1]}, "run_times": ["r²SCAN+rVV10 single points (4 atoms): 8 s on 4 vCPUs (AMD EPYC).", "r²SCAN+rVV10 single points (4 atoms): 12 s on 16 vCPUs (Intel Xeon).", "r²SCAN+rVV10 relaxation of the lattice in the DFT code, 2 runs (8 atoms): 35 to 53 s each on 16 vCPUs (Intel Xeon).", "r²SCAN+rVV10 relaxation (8 atoms): 5 s on 16 vCPUs (AMD EPYC).", "r²SCAN+rVV10 relaxation, 2 runs (4 atoms): 17 to 18 s each on 4 vCPUs (AMD EPYC).", "r²SCAN+rVV10 single points, 6 runs (8 atoms): 28 to 113 s each on 16 vCPUs (AMD EPYC, Intel Xeon).", "r²SCAN+rVV10 band edges, 4 runs (4 to 8 atoms): 3 to 18 s each on 16 vCPUs (AMD EPYC, Intel Xeon).", "r²SCAN spin–orbit band edges, 2 runs (4 to 8 atoms): 11 to 77 s each on 16 vCPUs (AMD EPYC, Intel Xeon).", "HSE06 band edges, 2 runs (4 to 8 atoms): 22 s each on 16 vCPUs (AMD EPYC, Intel Xeon)."]}